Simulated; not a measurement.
{"formula": "C3H3IO2", "space_group": "Cmce", "property": "electric field gradients and quadrupole couplings", "method": {"name": "r²SCAN+rVV10", "program": "dft", "known_error": "In our tests on 74 crystals, 83 quadrupole couplings of various elements lay typically 10% from the measured ones, and within 25% four times in five, though small ones can be far off."}, "notes": ["The gradients are for atoms at rest. Vzz is the tensor's principal value of largest size. A coupling is the size of eQVzz/h, for the isotope's tabulated quadrupole moment Q (Stone, IAEA, INDC(NDS)-0833, 2021). A site's number counts its element's sites in the structure's order.", "Spin–orbit coupling is left out, which can move the gradients at and beside I. In our tests it moved some heavy elements' by next to nothing, and Bi's in Bi₂Se₃ by over half.", "Our tests had no ²H. Where water or a CH₃, NH₃ or NH₄ group turns, a measured coupling is an average, and can be far smaller.", "The remaining notes are on the crystal's structure and ground state.", "In a crystal of molecules, the gap in r²SCAN+rVV10 was typically 35 to 45% narrower than by G₀W₀ in our tests.", "With spin–orbit coupling a gap in r²SCAN+rVV10 is usually too narrow, so it needn't be nearer the real one than the gap without."], "values": {"sites": {"C1": {"Vzz_1e21_V_per_m2": -4.08, "asymmetry": 0.21}, "C2": {"Vzz_1e21_V_per_m2": 3.57, "asymmetry": 0.76}, "C3": {"Vzz_1e21_V_per_m2": 2.05, "asymmetry": 0.78}, "H1": {"Vzz_1e21_V_per_m2": 2.64, "asymmetry": 0.04, "isotope": "2H", "quadrupole_coupling_size_MHz": 0.183, "highest_NQR_line_MHz": 0.139}, "H2": {"Vzz_1e21_V_per_m2": 2.82, "asymmetry": 0.07, "isotope": "2H", "quadrupole_coupling_size_MHz": 0.195, "highest_NQR_line_MHz": 0.15}, "H3": {"Vzz_1e21_V_per_m2": 2.34, "asymmetry": 0.16, "isotope": "2H", "quadrupole_coupling_size_MHz": 0.162, "highest_NQR_line_MHz": 0.128}, "O1": {"Vzz_1e21_V_per_m2": -13.0, "asymmetry": 0.4, "isotope": "17O", "quadrupole_coupling_size_MHz": 8.03, "highest_NQR_line_MHz": 2.34}, "O2": {"Vzz_1e21_V_per_m2": 12.7, "asymmetry": 0.18, "isotope": "17O", "quadrupole_coupling_size_MHz": 7.84, "highest_NQR_line_MHz": 2.34}, "I": {"Vzz_1e21_V_per_m2": 104, "asymmetry": 0.15, "Vzz_axis": "towards a neighbouring C", "isotope": "127I", "quadrupole_coupling_size_MHz": 1725, "highest_NQR_line_MHz": 515}}}, "structure": {"cell": {"a": 6.166, "b": 5.569, "c": 27.361}, "sites": [["C", "8f", 0, 0.0671, 0.1267], ["C", "8f", 0, 0.1152, 0.5651], ["C", "8f", 0, 0.1994, 0.616], ["H", "8f", 0, 0.0744, 0.9005], ["H", "8f", 0, 0.0596, 0.6436], ["H", "8f", 0, 0.2091, 0.4979], ["O", "8f", 0, 0.1023, 0.444], ["O", "8f", 0, 0.2168, 0.0316], ["I", "8f", 0, 0.0647, 0.8023]], "relaxed_in": "r²SCAN+rVV10", "starting_structure": "a measured one from the Crystallography Open Database"}, "ground_state": {"method": "r²SCAN+rVV10", "program": "dft", "energy_above_hull_meV_per_atom": 246, "magnetic_order": "none"}, "notes_on_the_results": {"notes": ["By Löwdin's projections, I's p orbital along the axis of Vzz holds 1.11 electrons, and the two across it 1.92 each on average. These counts move charge from anions to cations, so they compare only between sites with like neighbours, and to about 0.03 electron. In our tests such counts followed large changes of a gradient, but not always those of about 10%.", "The remaining notes are on the crystal's structure and ground state.", "Its volume ends 7% smaller than in the measured structure from which it began. The calculation leaves out thermal and zero-point expansion."]}, "run_times": {"this_property": ["r²SCAN+rVV10 single point with electric field gradients (36 atoms, 100 k-points): 15 s on 16 vCPUs (AMD EPYC).", "r²SCAN+rVV10 single point (36 atoms, 100 k-points): 20 s on 16 vCPUs (AMD EPYC).", "Together these used 9.3 vCPU-minutes."]}}